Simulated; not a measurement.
{"formula": "MgCrSnCl6", "space_group": "Cc", "property": "electric field gradients and quadrupole couplings", "method": {"name": "r²SCAN+U+rVV10 (U = 1 eV on Cr)", "program": "dft", "known_error": "In our tests on 74 crystals, none a known magnet or with a U, 83 quadrupole couplings lay typically 10% from the measured ones, but small ones can be far off, and in four salts with nearly degenerate d orbitals Fe's Mössbauer splittings were mostly 1.6 to 3 times too large."}, "notes": ["The gradients are for atoms at rest. Vzz is the tensor's principal value of largest size. A coupling is the size of eQVzz/h, for the isotope's tabulated quadrupole moment Q (Stone, IAEA, INDC(NDS)-0833, 2021). A site's number counts its element's sites in the structure's order.", "Spin–orbit coupling is left out, which can move the gradients at and beside Sn. In our tests it moved some heavy elements' by next to nothing, and Bi's in Bi₂Se₃ by over half.", "The gradients are those of the magnetic state, whose order, uneven filling of the orbitals or slight distortion can give a site a gradient or an asymmetry that the structure's symmetry forbids. Where it makes a site's atoms differ, the largest is given. An NQR line leaves out the hyperfine field of that order, which would split it.", "The remaining notes are on the crystal's structure and ground state.", "In our tests on five chlorides and bromides, the gap in r²SCAN with a U was up to 1.5 eV too narrow.", "r²SCAN+U+rVV10 can choose the wrong magnetic order, or give one to a crystal that really has none.", "With a U, an order of the d orbitals can distort a crystal far more than it really does."], "caution": "The crystal's structure or ground state is in some doubt; see the notes after the results.", "values": {"sites": {"Mg": {"Vzz_1e21_V_per_m2": 0.6, "asymmetry": 0.19, "isotope": "25Mg", "quadrupole_coupling_size_MHz": 2.91, "highest_NQR_line_MHz": 0.866}, "Cr": {"Vzz_1e21_V_per_m2": -7.15, "asymmetry": 0.19, "isotope": "53Cr", "quadrupole_coupling_size_MHz": 25.9, "highest_NQR_line_MHz": 13.0}, "Sn": {"Vzz_1e21_V_per_m2": 4.38, "asymmetry": 0.54}, "Cl1": {"Vzz_1e21_V_per_m2": 9.46, "asymmetry": 0.58, "Vzz_axis": "towards a neighbouring Sn", "isotope": "35Cl", "quadrupole_coupling_size_MHz": 18.7, "highest_NQR_line_MHz": 9.85}, "Cl2": {"Vzz_1e21_V_per_m2": -8.22, "asymmetry": 0.63, "Vzz_axis": "at 85° to its shortest bond (to Cr)", "isotope": "35Cl", "quadrupole_coupling_size_MHz": 16.2, "highest_NQR_line_MHz": 8.65}, "Cl3": {"Vzz_1e21_V_per_m2": -9.11, "asymmetry": 0.5, "Vzz_axis": "at 84° to its shortest bond (to Cr)", "isotope": "35Cl", "quadrupole_coupling_size_MHz": 18.0, "highest_NQR_line_MHz": 9.36}, "Cl4": {"Vzz_1e21_V_per_m2": 9.13, "asymmetry": 0.66, "Vzz_axis": "towards a neighbouring Sn", "isotope": "35Cl", "quadrupole_coupling_size_MHz": 18.0, "highest_NQR_line_MHz": 9.66}, "Cl5": {"Vzz_1e21_V_per_m2": -8.83, "asymmetry": 0.63, "Vzz_axis": "at 85° to its shortest bond (to Cr)", "isotope": "35Cl", "quadrupole_coupling_size_MHz": 17.5, "highest_NQR_line_MHz": 9.28}, "Cl6": {"Vzz_1e21_V_per_m2": -9.19, "asymmetry": 0.5, "Vzz_axis": "at 85° to its shortest bond (to Cr)", "isotope": "35Cl", "quadrupole_coupling_size_MHz": 18.1, "highest_NQR_line_MHz": 9.44}}}, "structure": {"cell": {"a": 6.333, "b": 11.384, "c": 12.266, "beta": 91.75}, "sites": [["Mg", "4a", 0, 0.1646, 0], ["Cr", "4a", 0.0001, 0.1646, 0.5], ["Sn", "4a", 0.4828, 0.0028, 0.7512], ["Cl", "4a", 0.1371, 0.0121, 0.8711], ["Cl", "4a", 0.1691, 0.3081, 0.3891], ["Cl", "4a", 0.1763, 0.3191, 0.8913], ["Cl", "4a", 0.31, 0.1707, 0.1268], ["Cl", "4a", 0.3135, 0.1823, 0.6177], ["Cl", "4a", 0.3593, 0.4953, 0.1024]], "relaxed_in": "r²SCAN+U+rVV10 (U = 1 eV on Cr)", "starting_structure": "a calculated one from the Alexandria database"}, "ground_state": {"method": "r²SCAN+U+rVV10", "program": "dft", "energy_above_hull_meV_per_atom": 34, "magnetic_order": "ferromagnetic", "kind_of_order_is_decided_in_this_method": false}, "notes_on_the_results": {"notes": ["By Löwdin's projections, Cl1's p orbital along the axis of Vzz holds 1.74 electrons, and the two across it 1.92 each on average; Cl4's p orbital along the axis of Vzz holds 1.75 electrons, and the two across it 1.92 each on average; Cl6's p orbital along the axis of Vzz holds 1.96 electrons, and the two across it 1.82 each on average. These counts move charge from anions to cations, so they compare only between sites with like neighbours, and to about 0.03 electron. In our tests an imbalance of under 0.2 electron followed the gradient poorly.", "The remaining notes are on the crystal's structure and ground state.", "The crystal's relaxation began in space group P-31c with 18 atoms in the primitive cell, and didn't keep that symmetry.", "The magnetic order is undecided, since the lowest states are too close to rank with confidence.", "The gap depends on the order: in r²SCAN+U+rVV10 and on the same k-points, another state, with opposed spins and no net moment, has a gap that is 0.09 eV wider.", "The electrons with a U may settle in several states, and this is the lowest that a search found in this cell."]}, "run_times": {"this_property": ["r²SCAN+U+rVV10 single point with electric field gradients (18 atoms, 108 k-points, spin-polarised): 74 s on 16 vCPUs (Intel Xeon).", "r²SCAN+U+rVV10 single point (18 atoms, 108 k-points, spin-polarised): 2.0 min on 16 vCPUs (Intel Xeon).", "Together these used 51 vCPU-minutes."]}}